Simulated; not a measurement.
{"formula": "KCaSbCl6", "space_group": "P312", "property": "refractive index and optical absorption", "method": {"name": "r²SCAN+rVV10 by independent particles, moved to HSE06's gap, without excitons, local fields, phonons or spin–orbit coupling", "program": "dft", "known_error": "In our tests on 54 crystals with direct gaps over 1.2 eV, it missed the refractive index measured below the gap by 3% on average, while Abbe numbers were about a quarter too high, and absorption near the edge was often only half the measured."}, "notes": ["The onsets rest on HSE06's gap, which is too narrow in such halides, and leave out excitons, which lower a real edge and so take back part of that error. In our tests on five, that gap lay from 1.5 eV under the measured edge of absorption to 0.3 above it.", "Coordinates of k are in the reciprocal axes of the conventional cell.", "The remaining notes are on the crystal's structure and ground state.", "The gap of a halide in r²SCAN+rVV10 is typically 25 to 35% too narrow, by our tests.", "With spin–orbit coupling a gap in r²SCAN+rVV10 is usually too narrow, so it needn't be nearer the real one than the gap without."], "caution": "Some of these results are doubtful; see the notes after them.", "structure": {"cell": {"a": 7.016, "c": 6.474}, "sites": [["K", "1a", 0, 0, 0], ["Ca", "1d", "1/3", "2/3", 0.5], ["Sb", "1f", "2/3", "1/3", 0.5], ["Cl", "6l", 0.3699, 0.0069, 0.7335]], "relaxed_in": "r²SCAN+rVV10", "starting_structure": "a calculated one from the Alexandria database"}, "values": {"refractive_index_at_long_wavelengths": 1.83, "electronic_permittivity": 3.37, "refractive_index_at_589_nm": 1.9, "refractive_index_at_589_nm_by_polarisation": {"across c": 1.91, "along c": 1.87}, "birefringence_at_long_wavelengths": 0.03, "birefringence_at_589_nm": 0.034, "abbe_number": 18, "onset_of_direct_absorption_at_1_per_μm_eV": 4.37, "onset_above_band_gap_eV": 0.0, "onset_of_direct_absorption_at_10_per_μm_eV": 4.46, "direct_absorption_at_589_nm_per_μm": 0, "efficiency_of_an_ideal_solar_cell_0.5_μm_thick_by_direct_absorption_percent": 0.0}, "ground_state": {"method": "r²SCAN+rVV10", "program": "dft", "energy_above_hull_meV_per_atom": 36, "magnetic_order": "none"}, "notes_on_the_results": {"notes": ["Every transition is moved up by 0.58 eV, which makes the least direct gap 4.37 eV, as in HSE06. That is also its band gap.", "The transition across r²SCAN+rVV10's least direct gap, at a point near k = (0.33, 0.33, 0.21), is allowed: its Kane energy 2|p|²/m is 1.58 eV, as a mean over polarisations (2.4 across c and 0.00 along c).", "The polarisations' onsets lie close together: their spread, from where one reaches 1 per μm to where all do, is 0.05 eV.", "Up to 11 eV, the mean ε₂, smoothed by 0.1 eV, has peaks of 7.8 at 4.8 eV, 7.4 at 6.9 eV, 2.6 at 8.4 eV and 2.9 at 9.6 eV.", "Spin–orbit coupling, which is left out, narrows the least direct gap by 0.33 eV, and may move the onsets by as much."]}, "run_times": {"this_property": ["HSE06 single point with band energies (9 atoms, 3×3×3 k-mesh, bands at 5 k-points): 35 s on 16 vCPUs (Intel Xeon).", "r²SCAN+rVV10 single point with independent-particle optics (9 atoms, 80 k-points, 92 bands, k·p interpolation between the k-points): 42 s on 4 vCPUs (Intel Xeon).", "r²SCAN+rVV10 single point with independent-particle optics (9 atoms, 80 k-points, 1 k-point for the optics, 29 empty bands): 31 s on 4 vCPUs (Intel Xeon).", "Together these used 14 vCPU-minutes."]}}